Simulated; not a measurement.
{"formula": "NaBaNpCl6", "space_group": "P-31c", "property": "magnetic ordering temperature, exchange couplings and magnons", "method": {"name": "r²SCAN+U (U = 1 eV on Np) fit to collinear orders' energies, with a classical Monte Carlo", "program": "The DFT code and UppASD 6.0.2", "known_error": "Our tests had too few crystals with such spins to give its error."}, "notes": ["These values belong to the calculated collinear order, which may well not be the real one, and another order would have others.", "The couplings are from the energies of collinear orders, with the relaxed crystal held. 9 runs were made, in cells of up to 36 atoms. The k-meshes have 8 to 32 points.", "The remaining notes are on the crystal's structure and ground state.", "The ground state's moments on neptunium are the spins alone, without the orbital moments that spin–orbit coupling brings. The real moments on neptunium, and their order, may be quite different, or they may vanish.", "With spin–orbit coupling a gap in r²SCAN+U is usually too narrow, so it needn't be nearer the real one than the gap without.", "r²SCAN+U can choose the wrong magnetic order, or give one to a crystal that really has none."], "caution": "Some of these results are doubtful; see the notes after them.", "values": {"curie_temperature_K": null}, "structure": {"cell": {"a": 7.192, "c": 13.089}, "sites": [["Na", "2c", "1/3", "2/3", 0.25], ["Ba", "2b", 0, 0, 0], ["Np", "2d", "2/3", "1/3", 0.25], ["Cl", "12i", 0.0029, 0.3549, 0.6344]], "relaxed_in": "r²SCAN+U (U = 1 eV on Np)", "starting_structure": "a calculated one from the Alexandria database"}, "ground_state": {"method": "r²SCAN+U", "program": "dft", "energy_above_hull_meV_per_atom": 69, "magnetic_order": "ferromagnetic", "kind_of_order_is_decided_in_this_method": false}, "notes_on_the_results": {"notes": ["The fit is too poor for any of the figures below to be given as a value. Such a misfit comes from couplings of more than two spins, from orbitals that are filled differently in different orders, or from longer couplings than could be fitted.", "They are fitted to E = −Σ J e·e over pairs of unit vectors, so a positive J favours parallel spins. There are 2 couplings, out to 7.8 Å, which take in those of longer bonds. Of the couplings, 1 is too small to tell from none, and taken as none. The fit misses the energies by 0.01 meV per spin, where those energies span 0.02 meV per spin. The spins are Np 4.0 μB, by the orders' net moments. Spin–orbit coupling is left out, and the functional describes the f moments of Np badly, so what follows may be far from the truth.", "No coupling reaches 0.01 meV, so its spins are as good as free, and there are no values.", "The remaining notes are on the crystal's structure and ground state.", "The magnetic order is undecided, since the lowest states are too close to rank with confidence. The spins lie 7.2 Å or more apart and hardly couple, so they would be paramagnetic at all but the lowest temperatures."]}, "run_times": {"this_property": ["r²SCAN+U single point, 2 runs (18 atoms, 32 k-points, spin-polarised): 2.1 to 2.7 min each on 4 vCPUs (Intel Xeon).", "r²SCAN+U single point, 7 runs (36 atoms, spin-polarised): from 35 s (8 k-points) to 1.9 min (12 k-points) on 16 vCPUs (Intel Xeon), summing to 6.8 min.", "Together these used 2.1 vCPU-hours."]}}